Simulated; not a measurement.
{"reaction": "Ag(hfac)(PMe3) → Ag(hfac) + PMe3", "what": "Loss of PMe3 from (hexafluoroacetylacetonato)(trimethylphosphine)silver as a neutral molecule, in the gas", "ligands": {"hfac": "hexafluoroacetylacetonato", "PMe3": "trimethylphosphine"}, "about": "Each species is calculated as one uncharged molecule in vacuum, in its lowest form found, whatever its form in a real solid, liquid or vapour. Molecules are chosen to fill series, and some have never been made.", "series": ["Loss of L from Ag(hfac)L as a neutral molecule, in the gas"], "method": {"program": "The DFT code, in Gaussian basis sets, with all electrons and scalar relativity (X2C).", "structures": "Shapes, conformers and spins were searched with the learned potential OrbMol-v2. The lowest few of each spin were then relaxed in PBE0-D3(BJ), which also gave the harmonic vibrations. That used x2c-TZVPPall on C and H, and the energies' basis on other atoms.", "energies": "Single points on those structures, each with a search for lower electronic states, in x2c-TZVPPall (quadruple zeta from K on) with added diffuse functions, and with no counterpoise correction. Open shells are unrestricted, and so is a singlet where that lowers it. Each species has the spin that is lowest in ωB97M-V, which is the main method. ωB97M(2) is a double hybrid. Its second-order term can fail badly for a partly filled d shell, above all in the first row.", "CCSD(T)": "On restricted Hartree–Fock orbitals, in x2c-TZVPPall, plus MP2's change on going to x2c-QZVPPall with added diffuse functions. Hf to Hg instead have cc-pwCVTZ-PP and cc-pwCVQZ-PP, with core potentials. The valence is correlated, with any shells just under it, and the rest is frozen. It isn't extrapolated to a complete basis.", "thermal_terms": "An ideal gas at 1 bar, of rigid rotors with PBE0-D3(BJ)'s unscaled harmonic vibrations. The entropy of modes under about 100 cm⁻¹ is damped by Grimme's formula. Only one conformer counts, so entropies and free energies of floppy molecules are rough. All the methods share these terms, and the spin–orbit shift.", "charges_and_bond_orders": "Intrinsic charges and spin populations come from the DFT code's own form of intrinsic atomic orbitals, and bond orders are Wiberg–Mayer indices in similar orbitals.", "spin_orbit_coupling": "Its shift is that of self-consistent two-component PBE0, in a triple-zeta basis with spin–orbit core potentials on heavy atoms. A light degenerate radical has its first-order lowering instead, and a free F, Cl or Br atom has its hydride's shift plus that lowering (an atom's from the DFT code's built-in PBE atom)."}, "check_against_measurements": "This reaction counts as unchecked, as the check had too few cases like it. On 25 measured binding enthalpies of neutral ligands (mostly CO on transition metals, and amines and ethers on group 13), ωB97M-V is off by a mean of 13 kJ/mol (12%), and misses the marks that were set beforehand.", "check_of_the_search": "Of 139 random reactions that were searched again, with 2.5 times the effort and other random starts, 0 of 263 species and 2 of 32 saddles came out over 4 kJ/mol lower. The largest fall in a barrier was 41 kJ/mol (13%). The reaction enthalpies moved by a mean of 0.1 kJ/mol (0.04%). That leaves out 1 whose repeat hadn't ended.", "products_less_reactants": {"enthalpy_at_298_K_kJ_per_mol": {"ωB97M-V": 159.6, "PBE0-D3(BJ)": 176.1, "r²SCAN-D4": 189.4, "ωB97M(2)": 171.4, "CCSD(T)": 170.2}, "agreement": "The 5 values agree on its sign. They span 30 kJ/mol, or 19% of ωB97M-V's.", "its_parts_kJ_per_mol": {"ωB97M-V electronic energy": 166.4, "spin–orbit shift": 0.5, "PBE0-D3(BJ) zero-point energy": -5.0, "heating to 298 K": -2.3}, "PBE0-D3(BJ)_entropy_at_298_K_J_per_mol_K": 149, "ωB97M-V_Gibbs_energy_at_1_bar_kJ_per_mol": {"298 K": 115, "500 K": 82, "700 K": 49}, "D3(BJ)_dispersion's_part_of_PBE0's_value_kJ_per_mol": 13.0}, "the_broken_bond_in_PBE0-D3(BJ)": {"ligand": "PMe3", "distances_Å": {"Ag–P": 2.317}, "bond_order": 0.54, "relaxed_force_constant_N_per_m": 134, "ligand's_intrinsic_charge_e": 0.25, "ligand's_Bader_charge_e": 0.34, "electronic_energy_to_part_the_unrelaxed_fragments_kJ_per_mol": 193, "their_relaxation_afterwards_kJ_per_mol": {"the rest": -4, "the ligand": -6}}, "ceilings_on_the_rate": {"method": "A rough ceiling, as no path was searched: the equilibrium constant, times the rate at which the two products would rejoin if every collision of hard spheres 5 Å across did so, and at most kT/h. A barrier to rejoining, a change of spin or the need to line up makes the real rate lower, perhaps by powers of ten. It's the forward rate alone, in the high-pressure limit, so a small molecule at a reactor's pressure can be far slower, and a surface far faster. The rates aren't checked against measurements, and an error of 10 kJ/mol changes one 8-fold at 300 °C. The methods share their entropies, whose error can be tenfold too, and isn't in the spread.", "200 °C": {"log10_of_the_rate_per_s": {"ωB97M-V": 0.2, "PBE0-D3(BJ)": -1.7, "r²SCAN-D4": -3.1, "ωB97M(2)": -1.1, "CCSD(T)": -1.0}, "spread_across_methods_in_powers_of_ten": 3.3, "in_ωB97M-V": {"set_by": "the products' parting", "ΔH_kJ_per_mol": 157, "log10_of_the_prefactor_of_exp(−ΔH/RT)_per_s": 17.5}}, "300 °C": {"log10_of_the_rate_per_s": {"ωB97M-V": 3.3, "PBE0-D3(BJ)": 1.8, "r²SCAN-D4": 0.6, "ωB97M(2)": 2.2, "CCSD(T)": 2.3}, "spread_across_methods_in_powers_of_ten": 2.7, "in_ωB97M-V": {"set_by": "the products' parting", "ΔH_kJ_per_mol": 155, "log10_of_the_prefactor_of_exp(−ΔH/RT)_per_s": 17.5}}, "400 °C": {"log10_of_the_rate_per_s": {"ωB97M-V": 5.5, "PBE0-D3(BJ)": 4.2, "r²SCAN-D4": 3.2, "ωB97M(2)": 4.6, "CCSD(T)": 4.7}, "spread_across_methods_in_powers_of_ten": 2.3, "in_ωB97M-V": {"set_by": "the products' parting", "ΔH_kJ_per_mol": 154, "log10_of_the_prefactor_of_exp(−ΔH/RT)_per_s": 17.4}}}, "species": [{"species": "Ag(hfac)(PMe3)", "name": "(hexafluoroacetylacetonato)(trimethylphosphine)silver", "formula": "C8H10AgF6O2P", "spin": "singlet", "starts_relaxed": {"by the learned potential": 48, "by DFT, until clearly higher": 3}, "in_PBE0-D3(BJ)": {"bonds_to_the_centre": [{"ligand": "hfac", "count": 1, "binds": "by 2 of its 2 possible donor atoms", "distances_Å": {"Ag–O": [2.236, 2.243]}, "sum_of_those_bonds'_orders": 0.31, "ligand's_intrinsic_charge_e": -0.83}, {"ligand": "PMe3", "count": 1, "distances_Å": {"Ag–P": 2.317}, "bond_order": 0.54, "relaxed_force_constant_N_per_m": 134, "ligand's_intrinsic_charge_e": 0.25}], "angles_degrees": {"O–Ag–O": [82], "O–Ag–P": [138, 140]}, "centre's_charge_e": {"intrinsic": 0.58, "Bader": 0.47}, "dipole_moment_D": 9.63, "highest_filled_level_eV": -6.82, "orbital_gap_eV": 5.17, "zero_point_energy_kJ_per_mol": 474.8, "entropy_at_298_K_J_per_mol_K": 655, "strongest_harmonic_infrared_bands_[cm⁻¹,km/mol]": [[1183, 657], [1227, 478], [1280, 399], [1588, 364], [1723, 558]], "atoms_Å": "Ag 0.000 0.000 0.000; F 4.152 -1.415 -2.169; C 3.312 -2.423 -1.917; F 4.049 -3.482 -1.572; F 2.684 -2.724 -3.058; C 2.286 -2.005 -0.841; O 1.612 -1.015 -1.172; C 2.239 -2.762 0.330; C 1.359 -2.496 1.381; C 1.423 -3.422 2.614; F 1.711 -2.712 3.709; F 0.240 -4.010 2.811; F 2.340 -4.389 2.512; O 0.502 -1.602 1.488; H 2.916 -3.594 0.429; C -0.917 3.307 0.658; P -1.462 1.788 -0.183; C -3.123 1.514 0.505; C -1.810 2.361 -1.875; H -0.777 3.104 1.720; H -1.651 4.106 0.536; H 0.038 3.630 0.244; H -3.748 2.403 0.392; H -3.595 0.675 -0.006; H -3.040 1.262 1.563; H -0.878 2.657 -2.356; H -2.500 3.207 -1.869; H -2.245 1.545 -2.452"}}, {"species": "Ag(hfac)", "name": "(hexafluoroacetylacetonato)silver", "formula": "C5HAgF6O2", "spin": "singlet", "spins_tried": ["singlet", "triplet"], "starts_relaxed": {"by the learned potential": 30, "by DFT, until clearly higher": 5}, "in_PBE0-D3(BJ)": {"bonds_to_the_centre": [{"ligand": "hfac", "count": 1, "binds": "by 2 of its 2 possible donor atoms", "distances_Å": {"Ag–O": [2.201, 2.201]}, "sum_of_those_bonds'_orders": 0.43, "ligand's_intrinsic_charge_e": -0.78}], "angles_degrees": {"O–Ag–O": [90]}, "centre's_charge_e": {"intrinsic": 0.79, "Bader": 0.75}, "dipole_moment_D": 4.75, "highest_filled_level_eV": -7.44, "orbital_gap_eV": 4.45, "zero_point_energy_kJ_per_mol": 174.4, "entropy_at_298_K_J_per_mol_K": 490, "strongest_harmonic_infrared_bands_[cm⁻¹,km/mol]": [[1191, 674], [1233, 418], [1286, 344], [1548, 425], [1709, 413]], "atoms_Å": "Ag 0.000 0.000 0.000; F 0.811 1.097 5.278; C 1.409 0.657 4.170; F 1.887 -0.562 4.426; F 2.444 1.461 3.922; C 0.475 0.608 2.939; O 1.060 0.189 1.920; C -0.845 1.024 3.128; C -1.854 1.063 2.161; C -3.243 1.563 2.616; F -4.158 0.613 2.410; F -3.295 1.901 3.906; F -3.596 2.635 1.904; O -1.836 0.755 0.952; H -1.114 1.347 4.119"}}, {"species": "PMe3", "name": "trimethylphosphine", "formula": "C3H9P", "smiles": "CP(C)C", "spin": "singlet"}], "run_times": ["search over shapes, conformers and spins, with the learned potential OrbMol-v2, 3 runs (13 to 28 atoms): 17 to 123 s each on 4 vCPUs (AMD EPYC, Intel Xeon).", "PBE0-D3(BJ) relaxations and vibrations, in the DFT code (28 atoms): 783 s on 16 vCPUs (AMD EPYC).", "single points in four functionals, with PBE0's charges and bond orders, in the DFT code (28 atoms): 225 s on 16 vCPUs (AMD EPYC).", "PBE0-D3(BJ) relaxations and vibrations, in the DFT code (15 atoms): 1,056 s on 8 vCPUs (AMD EPYC).", "single points in four functionals, with PBE0's charges and bond orders, in the DFT code (15 atoms): 303 s on 8 vCPUs (AMD EPYC).", "PBE0-D3(BJ) relaxations and vibrations, in the DFT code (13 atoms): 23 s on 4 vCPUs (AMD EPYC).", "single points in four functionals, with PBE0's charges and bond orders, in the DFT code (13 atoms): 56 s on 4 vCPUs (AMD EPYC).", "PBE0 single points without and with spin–orbit coupling, in the DFT code (28 atoms): 34 s on 16 vCPUs (AMD EPYC).", "CCSD(T) in a triple-zeta basis, and MP2 in a quadruple-zeta one, in the DFT code, 2 runs (15 to 28 atoms): 37 to 82 s each on one H200.", "PBE0 single points without and with spin–orbit coupling, in the DFT code (15 atoms): 24 s on 8 vCPUs (AMD EPYC).", "PBE0 single points without and with spin–orbit coupling, in the DFT code (13 atoms): 5 s on 4 vCPUs (AMD EPYC).", "CCSD(T) in a triple-zeta basis, and MP2 in a quadruple-zeta one, in the DFT code (13 atoms): 18 s on 16 vCPUs (AMD EPYC).", "PBE0-D3(BJ) single points of the two unrelaxed fragments, in the DFT code (15 atoms): 38 s on 8 vCPUs (AMD EPYC)."]}